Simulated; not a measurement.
{"formula": "FeNi5Pd2", "space_group": "I4/mmm", "property": "magnetic ground state among collinear orders", "method": {"name": "r²SCAN", "program": "dft", "known_error": "On metals of V to Ni other than oxides and halides in our tests, it told rightly whether a magnet has a net moment or is an antiferromagnet in 82 of 96, made strong magnets' net moments 14% too large on average, and gave moments to 13 of 22 that have no magnetic order. Its competing phases and elements may have used any of our builds. Put on one zero, their energies agreed within 0.13 meV per atom in nine of ten, but about one magnetic run in fifty ended in another state."}, "notes": ["The moments are spins alone, and a site's is that within a sphere whose radius is about 0.4 of its atom's shortest bond.", "A label such as Ni1 counts that element's sites, in the structure's order.", "Moments that are too large can reverse the polarisation's sign, as they do in iron.", "r²SCAN puts the magnetic metals Cr, Fe and Co too low in energy beside many of their compounds, so one that has been made can seem unstable, most of all where that element is among its competing phases.", "In our tests r²SCAN made most magnetic metals' net moments too large, a few by over half. A weak moment can be several times too large, and even a large one may not be real."], "caution": "Some of these results are doubtful; see the notes after them.", "structure": {"cell": {"a": 3.669, "c": 14.107}, "sites": [["Fe", "2a", 0, 0, 0], ["Ni", "2b", 0, 0, 0.5], ["Ni", "8g", 0, 0.5, 0.1159], ["Pd", "4e", 0, 0, 0.2524]], "relaxed_in": "r²SCAN", "starting_structure": "a calculated one from the Alexandria database"}, "values": {"magnetic_order": "ferromagnetic", "kind_of_order_is_decided_in_this_method": true, "net_moment_μB_per_formula_unit": 7.19, "magnetisation_T": 0.88, "site_moments_μB": {"Fe": 3.17, "Ni1": 0.8, "Ni2": 0.83, "Pd": 0.21}, "spin_polarisation_at_fermi_level_percent": -53, "list_of_orders": [{"order": "parallel spins", "energy_meV_per_magnetic_atom": 0}, {"order": "spins opposed in none of the Fe–Fe pairs at 3.66 Å and half at 7.54 Å", "energy_meV_per_magnetic_atom": 12.2}, {"order": "spins opposed in none of the Fe–Fe pairs at 3.66 Å and all at 7.54 Å", "energy_meV_per_magnetic_atom": 22}, {"order": "spins opposed in half of the Fe–Fe pairs at 3.66 Å and half at 7.54 Å", "energy_meV_per_magnetic_atom": 93}, {"order": "spins opposed in all of the Fe–Fe pairs at 3.66 Å and half at 7.54 Å", "energy_meV_per_magnetic_atom": 107}]}, "ground_state": {"method": "r²SCAN", "program": "dft", "energy_above_hull_meV_per_atom": 44}, "notes_on_the_results": {"notes": ["By their coarse meshes of k-points, the list's energies can be several meV off.", "The polarisation is averaged over about 0.1 eV, and is negative since it favours the minority spin.", "This is the lowest state found from seven collinear starts. The list's distances and energies, per Fe or Ni atom, are from rougher runs with fewer k-points, on the structure relaxed from parallel spins. With the two compared states relaxed and with the full k-points, the best other state of short period (spins opposed in none of the pairs at 3.66 Å and all at 7.54 Å) lies 21 meV per Fe or Ni atom higher. An order that turns over less often, as with two layers up and two down, or unevenly, as with one spin in four, lies closer to parallel spins, at +12.2 meV per Fe or Ni atom in the rougher runs, but isn't counted as the best other state. The list leaves out the state without moments, which lies at +412."]}}